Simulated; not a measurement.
{"property": "adsorption energy", "adsorbate": "GeCl4", "adsorbate_name": "germanium tetrachloride", "adsorbate_formula": "Cl4Ge", "surface": "Ru(0001), with a full layer of H in fcc hollows", "series": ["Adsorption of the compounds MCl4 on Ru(0001), with a full layer of H in fcc hollows, changing the central atom M", "Adsorption of GeCl4 on Ru(0001), changing how the surface is ended"], "definition": "The energy of the slab with one adsorbate, less those of the relaxed clean slab and the free adsorbate, so that a negative one means binding. It has no zero-point, thermal or spin–orbit term.", "method": "Plane-wave PAW DFT, with a dipole correction and Gaussian smearing of 0.2 eV, extrapolated to none. r²SCAN+rVV10 relaxed the slabs at a cutoff of 570 eV with a shifted 2×2 mesh, and their energies are single points with a shifted 3×3 mesh. rev-vdW-DF2 and vdW-DF2 each relaxed the lowest structure and its references again, with no search of its own (so a looser form may be lower in it) and with the slab scaled to its own lattice, at 510 eV (570 for vdW-DF2). The free adsorbate is in a box, at Γ with 0.01 eV of smearing. The DFT code's cutoffs are the middle of a smooth edge, and its single points have its search for lower electronic states. The slab's runs have no spin.", "slab": "The slab was cut from the bulk crystal, with 4 atomic layers. The lowest 2 are held at the bulk's places. Its cell has 64 Ru and 16 H, and one adsorbate on one side, which is 0.99 per nm².", "search": "The learned potential PET-MAD with D3 and another learned potential proposed poses from 208 starts and 48 further moves. DFT took a few steps in 10 trials, and went on to relax 5. The search was for the whole molecule, and didn't look for its reactions, whose products may lie much lower. Starts were put in contact, so a barrier may lie between the gas and a structure here.", "known_errors": "This sort of face wasn't checked against measurements. On others r²SCAN+rVV10 mostly bound small adsorbates too strongly, with mean errors of 23% for atoms, radicals and CO on bare metals, 31% for other molecules there and 41% on bare conducting compounds. Against the RPA on its own structures, on Cu, Ru, Mo and TiN, r²SCAN+rVV10 bound molecules more strongly by 0.42 eV on average (44%, in 38 cases), and atoms and radicals by 0.45 eV (12%, in 17). rev-vdW-DF2 did so by 21% and 13%. In 70 random cases, two searches that were at least as thorough as this one differed by over 0.05 eV in five (by up to 1.2 eV, or about 50%), and in a sixth only one of them found a minimum with the molecule whole. So a lower structure is missed in a few per cent or more. In 25 cases, 1.3 to 2 times the area moved the energy by 0.02 eV on average (1%), and 0.19 at most. On ten metallic faces two more held layers moved CO's and O's energies by 0.06 eV on average (2%), and by 0.13 at most.", "adsorption_energy_eV": {"r²SCAN+rVV10": -0.46, "rev-vdW-DF2": -0.38, "vdW-DF2": -0.39}, "agreement": "The 3 functionals agree on the sign. They span 0.08 eV, or 17% of r²SCAN+rVV10's value.", "in_r²SCAN+rVV10": {"geometry": {"about": "A bond here is a distance within 0.4 Å of the sum of two covalent radii, or 0.3 Å with H.", "binding": "No atom of it is within bonding distance of the surface, and it has no ordinary hydrogen bond.", "pair_that_comes_nearest_to_a_bond_ang": {"adsorbate Cl to surface Ru": 3.9}, "height_of_its_lowest_Cl_over_the_outermost_Ru_ang": 3.87, "its_most_changed_bonds_free_and_adsorbed_ang": {"Ge–Cl": [[2.114, 2.116], [2.115, 2.117], [2.115, 2.114], [2.115, 2.116]]}, "largest_move_in_the_slab_but_for_H_ang": {"Ru": 0.0}, "shortest_distance_to_its_periodic_images_ang": 7.33}, "parts_of_the_energy_eV": {"straining_the_slab": 0.0, "straining_the_adsorbate": 0.0, "joining_the_two_in_those_shapes": -0.46}, "rVV10's_term_within_the_whole_eV": -0.37, "bader_charges_e": {"net_on_the_adsorbate's_atoms": -0.02}, "dipole_of_the_free_adsorbate_debye": 0.0, "work_function_clean_and_covered_eV": [5.08, 4.99], "d_band_centre_of_the_clean_site_from_the_fermi_level_eV": {"Ru": -1.82}, "vibrations": {"about": "Harmonic and unscaled. The slab is fixed. Modes against the surface are rough, and those under 100 cm⁻¹ aren't listed.", "free_per_cm": [450, 448, 448, 387, 168, 168, 168, 123, 123], "adsorbed_per_cm": [451, 442, 442, 384, 166, 166, 166, 125, 125], "change_of_zero_point_energy_on_adsorption_eV": 0.01}, "other_relaxed_structures": [{"binding": "Its Ge is bonded to 1 Ru of the surface; 2 of its Cl are each bonded to 1 Ru of the surface.", "closest_bonds": ["adsorbate Ge (which had bonds to 4 Cl) to surface Ru (which had 3 H among its neighbours), 2.53 Å", "adsorbate Cl (which had bonds to 1 Ge) to surface Ru (which had 3 H among its neighbours), 2.60 Å"], "energy_from_the_same_zero_eV": 0.23}], "structure": {"about": "In Å, from the slab's nearest atom, with z along the outward normal.", "cell_ang": [[10.788, 0.0, 0.0], [-5.394, 9.343, 0.0], [0.0, 0.0, 28.0]], "adsorbate": ["Ge -2.66 1.55 3.55", "Cl -0.94 0.54 2.85", "Cl -2.65 1.56 5.67", "Cl -4.40 0.57 2.85", "Cl -2.64 3.55 2.85"], "nearest_atoms_of_the_slab": ["H 0.00 0.00 0.00", "H -2.71 4.69 0.00", "H -5.42 0.00 0.00", "H -1.35 2.35 0.01", "H -2.71 0.00 0.01", "H -4.06 2.35 0.01", "Ru -2.71 3.12 -1.02", "Ru -4.06 0.79 -1.02", "Ru -1.37 0.79 -1.02", "H -0.02 4.67 0.02"]}}, "as_the_other_functionals_relaxed_it": {"rev-vdW-DF2": {"lattice_longer_by_percent": 0.5, "distance_from_its_Cl_to_Ru_ang": 3.96}, "vdW-DF2": {"lattice_longer_by_percent": 3.6, "distance_from_its_Cl_to_Ru_ang": 4.05}}, "orbital_levels_from_the_vacuum_eV": {"about": "An empty level within 1.2 eV of the vacuum is left out.", "r²SCAN+rVV10": {"free_adsorbate": {"highest_filled": -8.57, "lowest_empty": -3.28}}}, "runs_below": "They are those on the slab with its adsorbate, and any that ran out of memory. The references' had like inputs, and are left out with their warnings. The first steps were stopped after six on purpose, which the DFT code can call a failure.", "run_times": ["relaxations with a learned potential, and not DFT (85 atoms): 6 s on one shared H100.", "search for poses with the learned potential PET-MAD-S 1.6.0 and D3 (85 atoms): 711 s on 16 vCPUs (Intel Xeon).", "r²SCAN+rVV10 first steps from several poses in the DFT code, 3 runs (85 atoms): 370 to 1,845 s each on 8 vCPUs (AMD EPYC, Intel Xeon).", "r²SCAN+rVV10 relaxation, 4 runs (85 atoms): 66 to 220 s each on 8 vCPUs (AMD EPYC, Intel Xeon).", "r²SCAN+rVV10 forces at displaced structures, for vibrations, in the DFT code (85 atoms): 3,985 s on 8 vCPUs (Intel Xeon).", "r²SCAN+rVV10 single point, 5 runs (85 atoms): 286 to 481 s each on 8 vCPUs (AMD EPYC).", "rev-vdW-DF2 relaxation (85 atoms): 164 s on 8 vCPUs (Intel Xeon).", "rev-vdW-DF2 single point (85 atoms): 179 s on 8 vCPUs (Intel Xeon).", "vdW-DF2 relaxation (85 atoms): 308 s on 8 vCPUs (AMD EPYC).", "vdW-DF2 single point (85 atoms): 193 s on 8 vCPUs (Intel Xeon)."]}